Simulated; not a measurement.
{"formula": "Sr2CuAu3Ge4", "space_group": "P-4m2", "property": "plasma frequency and Fermi velocity", "method": {"name": "r²SCAN", "program": "The DFT code and BoltzTraP2 26.3.1", "known_error": "In our tests on 28 metals, its plasma frequencies missed the measured ones by 13% in the median and were mostly too high, most of all in the magnets Fe and FeSn, at 1.7 and 2.6 times the measured."}, "notes": ["BoltzTraP2 interpolated the bands from 654 irreducible k-points. The sums over the Fermi surface are at 300 K, without spin–orbit coupling. The plasma frequency is Drude's, unscreened. All electrons are taken to have one mean free path λ, which isn't calculated. Correlations that make electrons heavier are left out."], "values": {"plasma_frequency_eV": 5.04, "rms_fermi_velocity_1e5_m_per_s": 7.5, "resistivity_times_mean_free_path_1e-16_ohm_m2": 15.0, "lowest_plasma_frequency_eV": 4.24, "highest_plasma_frequency_eV": 5.4, "resistivity_times_mean_free_path_along_best_axis_1e-16_ohm_m2": 12.9, "resistivity_times_mean_free_path_along_worst_axis_1e-16_ohm_m2": 22.7}, "structure": {"cell": {"a": 4.408, "c": 10.718}, "sites": [["Sr", "2g", 0, 0.5, 0.2425], ["Cu", "1a", 0, 0, 0], ["Au", "1b", 0.5, 0.5, 0], ["Au", "2g", 0, 0.5, 0.6364], ["Ge", "1c", 0.5, 0.5, 0.5], ["Ge", "1d", 0, 0, 0.5], ["Ge", "2g", 0, 0.5, 0.8754]], "relaxed_in": "r²SCAN", "starting_structure": "a calculated one from the Alexandria database"}, "ground_state": {"method": "r²SCAN", "program": "dft", "energy_above_hull_meV_per_atom": 22, "magnetic_order": "none"}, "notes_on_the_results": {"notes": ["The plasma frequency is 5.40 eV in the ab plane and 4.24 along c, with a root mean square of 5.04. On their own k-mesh, these sums have 0.36 states per eV and atom at the Fermi level.", "The resistivity times λ is 12.9 × 10⁻¹⁶ Ω m² in the ab plane and 22.7 along c, with a harmonic mean of 15.0."]}, "run_times": {"this_property": ["r²SCAN single point with band energies (10 atoms, 256 k-points, bands at 50 k-points): 37 s on 4 vCPUs (AMD EPYC).", "r²SCAN single point with band energies, 6 runs (10 atoms, 256 k-points): from 17 s (bands at 105 k-points) to 44 s (bands at 252 k-points) on 16 vCPUs (AMD EPYC), summing to 3.6 min.", "BoltzTraP2, band interpolation and Boltzmann transport, 4 runs (10 atoms): from 7 s (5 bands, 105 irreducible k-points) to 13 s (6 bands, 654 irreducible k-points) on 4 vCPUs (AMD EPYC), summing to 42 s.", "Together these used 62 vCPU-minutes."]}}